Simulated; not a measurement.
{"series": "one dangling bond's passivants (at H107, a dangling bond on As, backed by two Ga and one Al) in a stack of Al₂O₃ on As-terminated GaAs(001), by the passivant", "what_changes": "the passivant", "about": "These values are gathered from the members' own records, and the series may have further members that aren't given here. A pair of members is compared in the methods that have both. The methods disagree on it if two put it in opposite orders, each by more than any stated margin, and it's otherwise too close to tell if one is within that margin. Signs are counted likewise. A percentage is null where the mean size is within the margin. Agreement between methods doesn't show that they're right.", "quantities": [{"quantity": "the binding energy against the free atoms or radicals, in eV, with the Fermi level at mid-gap in GaAs"}, {"quantity": "the energy that passivation takes up, in eV, with atoms exchanged with their elements and the Fermi level at mid-gap in GaAs"}, {"quantity": "the level +2/+1 with the passivant, in eV over the valence edge of GaAs", "methods_and_checks": ["Plane-wave PAW DFT, with waves that fade out about a cutoff of 510 eV and end at 561, the one k-point (¼, ¼, ¼) and 0.01 eV of Gaussian smearing. The meta-GGA r²SCAN and the screened hybrid HSE06 each relaxed all the atoms, at a fixed lattice. The learned potential PET-MAD proposed the forms. Each defect is in its lowest held charge, and a group such as OH is whole unless a note says otherwise. A layer's band edges are calculated apart, in the same functional on a k-mesh, and lined up by the potential at its inner atoms. They are the bulk material's, and lack a thin layer's confinement, though a monolayer's are those of the lone sheet. A crystal's have r²SCAN's shift from spin–orbit coupling, which nothing else has, and a glass's lie in the tails of its bands. Against 10 measured activation energies of H₂'s reaction with dangling bonds and of the H's loss, with zero-point terms, HSE06 was 0.35 eV off on average (16% of their size). That missed our marks, but beat predicting no change between like cases. The others' mean misses were: HISS 0.36 eV (17%), r²SCAN 0.39 eV (18%). At the Si and Ge of a channel, its barriers counted from H₂ in the gas were on average 0.33 eV too low (21%), and its energies to free an H atom 0.48 eV too high (18%). Some of the measured barriers count from H₂ dissolved in the oxide, which could move that first error by 0.1 eV (6%) either way. Those are all in Si, SiGe, SiC or SiO₂, and no other material's, passivant's or step's energy was checked. r²SCAN's anharmonic X–H stretches were on average 2.6% from 12 measured ones, some of them on free surfaces. That failed our check, as it did no better between like cases than predicting no change. Against 10 measured levels of dangling bonds at Si and SiC under SiO₂, HSE06 was 0.58 eV off on average (28% of the gap). That failed our check, as it did no better between like cases than predicting no change. On Si its +1/0 levels were on average 0.31 eV too low (28%), and its 0/−1 levels 0.13 eV too high (12%). On SiC those of a C adatom over a second-layer C, which may not be the measured centre, were 2.01 eV too high (62%). Against 46 measured levels of main-group defects in bulk crystals, placed in the middle of such stacks' channels, HSE06 gave a value for 43, and was 0.13 eV off on average (7% of the gap). That missed our marks, but beat predicting no change between like cases. Against 24 measured levels of transition metals placed likewise, HSE06 was 0.18 eV off on average (13% of the gap). That passed our check. Against 9 measured levels in insulators, which are less surely assigned, HSE06 gave a value for 7, and was 0.54 eV off on average (8% of the insulator's calculated gap), mostly too low. That missed our marks, but beat predicting no change between like cases. Against 36 measured valence offsets at insulators, HSE06 was 0.73 eV off on average (36% of their size), mostly too low. That missed our marks, but beat predicting no change between like cases. HSE06's isotropic hyperfine couplings were a median of 22% from 9 measured ones. That missed our marks, but beat predicting no change between like cases. For Al₂O₃ on As-terminated GaAs(001), the HSE06 barrier for holes from GaAs into amorphous Al₂O₃, as a mean over its interfaces, is 1.01 eV (36%) over the median of 3 laboratories' measurements, which span 0.7 eV. For Al₂O₃ on As-terminated GaAs(001), the HSE06 barrier for electrons from the valence edge of GaAs into amorphous Al₂O₃, as a mean over its interfaces, is 1.87 eV (54%) under the median of 2 laboratories' measurements. On Al₂O₃ on As-terminated GaAs(001): Its faces' As was allowed to bond to the film's metal but not to O, which sets a large dipole. Eight As atoms there are threefold. In HSE06 the film's bands, and probably its defects' levels with them, lie 1.0 eV lower against the channel than on a cation-terminated (001) face, and the barrier for electrons is 0.4 eV in place of 1.4. Measured barriers are nearer the latter."], "members": [{"member": "H", "note": "In HSE06 these two charges are never the lowest together. With the passivant: In r²SCAN charge +1 lies 0.49 eV lower, by its relaxation alone, once the defect has moved to a site nearby, which isn't counted here. With the passivant: In r²SCAN charge 0 lies 0.20 eV lower, by its relaxation alone, once the clean stack itself has rebonded, which r²SCAN's values leave out and the other functionals' include. So its levels and U with that charge don't compare with theirs.", "HSE06": 0.71, "HISS": 0.88, "TASK": 0.65, "r²SCAN": 0.44}, {"member": "NH₂", "note": "In HSE06 these two charges are never the lowest together. The stack was built round an H atom at this site, so a larger passivant may have less room than one that was there as the insulator grew. In HSE06 the passivant isn't only a cap, as it also bonds to other atoms: in charge +2 and +1, Ga11; in charge 0, Al184. Such a charge's energies aren't those of one bond. With the passivant: In HSE06 these atoms have left their sites in the clean stack, by up to 1.6 Å: in charge +2 and +1, As3. The energies and levels of such a charge include that rearrangement.", "HSE06": 0.05}]}, {"quantity": "the level +2/0 with the passivant, in eV over the valence edge of GaAs", "methods_and_checks": ["Plane-wave PAW DFT, with waves that fade out about a cutoff of 510 eV and end at 561, the one k-point (¼, ¼, ¼) and 0.01 eV of Gaussian smearing. The meta-GGA r²SCAN and the screened hybrid HSE06 each relaxed all the atoms, at a fixed lattice. The learned potential PET-MAD proposed the forms. Each defect is in its lowest held charge, and a group such as OH is whole unless a note says otherwise. A layer's band edges are calculated apart, in the same functional on a k-mesh, and lined up by the potential at its inner atoms. They are the bulk material's, and lack a thin layer's confinement, though a monolayer's are those of the lone sheet. A crystal's have r²SCAN's shift from spin–orbit coupling, which nothing else has, and a glass's lie in the tails of its bands. Against 10 measured activation energies of H₂'s reaction with dangling bonds and of the H's loss, with zero-point terms, HSE06 was 0.35 eV off on average (16% of their size). That missed our marks, but beat predicting no change between like cases. The others' mean misses were: HISS 0.36 eV (17%), r²SCAN 0.39 eV (18%). At the Si and Ge of a channel, its barriers counted from H₂ in the gas were on average 0.33 eV too low (21%), and its energies to free an H atom 0.48 eV too high (18%). Some of the measured barriers count from H₂ dissolved in the oxide, which could move that first error by 0.1 eV (6%) either way. Those are all in Si, SiGe, SiC or SiO₂, and no other material's, passivant's or step's energy was checked. r²SCAN's anharmonic X–H stretches were on average 2.6% from 12 measured ones, some of them on free surfaces. That failed our check, as it did no better between like cases than predicting no change. Against 10 measured levels of dangling bonds at Si and SiC under SiO₂, HSE06 was 0.58 eV off on average (28% of the gap). That failed our check, as it did no better between like cases than predicting no change. On Si its +1/0 levels were on average 0.31 eV too low (28%), and its 0/−1 levels 0.13 eV too high (12%). On SiC those of a C adatom over a second-layer C, which may not be the measured centre, were 2.01 eV too high (62%). Against 46 measured levels of main-group defects in bulk crystals, placed in the middle of such stacks' channels, HSE06 gave a value for 43, and was 0.13 eV off on average (7% of the gap). That missed our marks, but beat predicting no change between like cases. Against 24 measured levels of transition metals placed likewise, HSE06 was 0.18 eV off on average (13% of the gap). That passed our check. Against 9 measured levels in insulators, which are less surely assigned, HSE06 gave a value for 7, and was 0.54 eV off on average (8% of the insulator's calculated gap), mostly too low. That missed our marks, but beat predicting no change between like cases. Against 36 measured valence offsets at insulators, HSE06 was 0.73 eV off on average (36% of their size), mostly too low. That missed our marks, but beat predicting no change between like cases. HSE06's isotropic hyperfine couplings were a median of 22% from 9 measured ones. That missed our marks, but beat predicting no change between like cases. For Al₂O₃ on As-terminated GaAs(001), the HSE06 barrier for holes from GaAs into amorphous Al₂O₃, as a mean over its interfaces, is 1.01 eV (36%) over the median of 3 laboratories' measurements, which span 0.7 eV. For Al₂O₃ on As-terminated GaAs(001), the HSE06 barrier for electrons from the valence edge of GaAs into amorphous Al₂O₃, as a mean over its interfaces, is 1.87 eV (54%) under the median of 2 laboratories' measurements. On Al₂O₃ on As-terminated GaAs(001): Its faces' As was allowed to bond to the film's metal but not to O, which sets a large dipole. Eight As atoms there are threefold. In HSE06 the film's bands, and probably its defects' levels with them, lie 1.0 eV lower against the channel than on a cation-terminated (001) face, and the barrier for electrons is 0.4 eV in place of 1.4. Measured barriers are nearer the latter."], "members": [{"member": "H", "note": "With the passivant: In r²SCAN charge +1 lies 0.49 eV lower, by its relaxation alone, once the defect has moved to a site nearby, which isn't counted here. With the passivant: In r²SCAN charge 0 lies 0.20 eV lower, by its relaxation alone, once the clean stack itself has rebonded, which r²SCAN's values leave out and the other functionals' include. So its levels and U with that charge don't compare with theirs.", "HSE06": 0.18, "HISS": 0.32, "TASK": -0.1, "r²SCAN": -0.07}, {"member": "NH₂", "note": "The stack was built round an H atom at this site, so a larger passivant may have less room than one that was there as the insulator grew. In HSE06 the passivant isn't only a cap, as it also bonds to other atoms: in charge +2 and +1, Ga11; in charge 0, Al184. Such a charge's energies aren't those of one bond. With the passivant: In HSE06 these atoms have left their sites in the clean stack, by up to 1.6 Å: in charge +2 and +1, As3. The energies and levels of such a charge include that rearrangement.", "HSE06": -0.76, "HISS": -0.68, "TASK": -0.92}], "agreement": {"margin": 0.05, "HISS against HSE06": {"on_each_member's_sign": {"agree": 2, "disagree": 0}, "on_each_pair's_order": {"agree": 1, "disagree": 0}, "mean_difference": 0.11, "mean_absolute_difference_as_percent_of_the_mean_size": 23.4, "mean_absolute_difference_in_changes_between_members_as_percent_of_their_mean_size": 6.4}, "TASK against HSE06": {"on_each_member's_sign": {"agree": 1, "disagree": 1}, "on_each_pair's_order": {"agree": 1, "disagree": 0}, "mean_difference": -0.22, "mean_absolute_difference_as_percent_of_the_mean_size": 46.8, "mean_absolute_difference_in_changes_between_members_as_percent_of_their_mean_size": 12.8}}}, {"quantity": "the level +1/0 with the passivant, in eV over the valence edge of GaAs", "methods_and_checks": ["Plane-wave PAW DFT, with waves that fade out about a cutoff of 510 eV and end at 561, the one k-point (¼, ¼, ¼) and 0.01 eV of Gaussian smearing. The meta-GGA r²SCAN and the screened hybrid HSE06 each relaxed all the atoms, at a fixed lattice. The learned potential PET-MAD proposed the forms. Each defect is in its lowest held charge, and a group such as OH is whole unless a note says otherwise. A layer's band edges are calculated apart, in the same functional on a k-mesh, and lined up by the potential at its inner atoms. They are the bulk material's, and lack a thin layer's confinement, though a monolayer's are those of the lone sheet. A crystal's have r²SCAN's shift from spin–orbit coupling, which nothing else has, and a glass's lie in the tails of its bands. Against 10 measured activation energies of H₂'s reaction with dangling bonds and of the H's loss, with zero-point terms, HSE06 was 0.35 eV off on average (16% of their size). That missed our marks, but beat predicting no change between like cases. The others' mean misses were: HISS 0.36 eV (17%), r²SCAN 0.39 eV (18%). At the Si and Ge of a channel, its barriers counted from H₂ in the gas were on average 0.33 eV too low (21%), and its energies to free an H atom 0.48 eV too high (18%). Some of the measured barriers count from H₂ dissolved in the oxide, which could move that first error by 0.1 eV (6%) either way. Those are all in Si, SiGe, SiC or SiO₂, and no other material's, passivant's or step's energy was checked. r²SCAN's anharmonic X–H stretches were on average 2.6% from 12 measured ones, some of them on free surfaces. That failed our check, as it did no better between like cases than predicting no change. Against 10 measured levels of dangling bonds at Si and SiC under SiO₂, HSE06 was 0.58 eV off on average (28% of the gap). That failed our check, as it did no better between like cases than predicting no change. On Si its +1/0 levels were on average 0.31 eV too low (28%), and its 0/−1 levels 0.13 eV too high (12%). On SiC those of a C adatom over a second-layer C, which may not be the measured centre, were 2.01 eV too high (62%). Against 46 measured levels of main-group defects in bulk crystals, placed in the middle of such stacks' channels, HSE06 gave a value for 43, and was 0.13 eV off on average (7% of the gap). That missed our marks, but beat predicting no change between like cases. Against 24 measured levels of transition metals placed likewise, HSE06 was 0.18 eV off on average (13% of the gap). That passed our check. Against 9 measured levels in insulators, which are less surely assigned, HSE06 gave a value for 7, and was 0.54 eV off on average (8% of the insulator's calculated gap), mostly too low. That missed our marks, but beat predicting no change between like cases. Against 36 measured valence offsets at insulators, HSE06 was 0.73 eV off on average (36% of their size), mostly too low. That missed our marks, but beat predicting no change between like cases. HSE06's isotropic hyperfine couplings were a median of 22% from 9 measured ones. That missed our marks, but beat predicting no change between like cases. For Al₂O₃ on As-terminated GaAs(001), the HSE06 barrier for holes from GaAs into amorphous Al₂O₃, as a mean over its interfaces, is 1.01 eV (36%) over the median of 3 laboratories' measurements, which span 0.7 eV. For Al₂O₃ on As-terminated GaAs(001), the HSE06 barrier for electrons from the valence edge of GaAs into amorphous Al₂O₃, as a mean over its interfaces, is 1.87 eV (54%) under the median of 2 laboratories' measurements. On Al₂O₃ on As-terminated GaAs(001): Its faces' As was allowed to bond to the film's metal but not to O, which sets a large dipole. Eight As atoms there are threefold. In HSE06 the film's bands, and probably its defects' levels with them, lie 1.0 eV lower against the channel than on a cation-terminated (001) face, and the barrier for electrons is 0.4 eV in place of 1.4. Measured barriers are nearer the latter."], "members": [{"member": "H", "note": "In HSE06 these two charges are never the lowest together. With the passivant: In r²SCAN charge +1 lies 0.49 eV lower, by its relaxation alone, once the defect has moved to a site nearby, which isn't counted here. With the passivant: In r²SCAN charge 0 lies 0.20 eV lower, by its relaxation alone, once the clean stack itself has rebonded, which r²SCAN's values leave out and the other functionals' include. So its levels and U with that charge don't compare with theirs.", "HSE06": -0.35, "HISS": -0.24, "TASK": -0.84, "r²SCAN": -0.58}, {"member": "NH₂", "note": "In HSE06 these two charges are never the lowest together. The stack was built round an H atom at this site, so a larger passivant may have less room than one that was there as the insulator grew. In HSE06 the passivant isn't only a cap, as it also bonds to other atoms: in charge +2 and +1, Ga11; in charge 0, Al184. Such a charge's energies aren't those of one bond. With the passivant: In HSE06 these atoms have left their sites in the clean stack, by up to 1.6 Å: in charge +2 and +1, As3. The energies and levels of such a charge include that rearrangement.", "HSE06": -1.57, "HISS": -1.5, "TASK": -1.7, "r²SCAN": -1.78}], "agreement": {"margin": 0.05, "HISS against HSE06": {"on_each_member's_sign": {"agree": 2, "disagree": 0}, "on_each_pair's_order": {"agree": 1, "disagree": 0}, "mean_difference": 0.09, "mean_absolute_difference_as_percent_of_the_mean_size": 9.4, "mean_absolute_difference_in_changes_between_members_as_percent_of_their_mean_size": 3.3}, "TASK against HSE06": {"on_each_member's_sign": {"agree": 2, "disagree": 0}, "on_each_pair's_order": {"agree": 1, "disagree": 0}, "mean_difference": -0.31, "mean_absolute_difference_as_percent_of_the_mean_size": 32.3, "mean_absolute_difference_in_changes_between_members_as_percent_of_their_mean_size": 29.5}, "r²SCAN against HSE06": {"on_each_member's_sign": {"agree": 2, "disagree": 0}, "on_each_pair's_order": {"agree": 1, "disagree": 0}, "mean_difference": -0.22, "mean_absolute_difference_as_percent_of_the_mean_size": 22.9, "mean_absolute_difference_in_changes_between_members_as_percent_of_their_mean_size": 1.6}}}]}